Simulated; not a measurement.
{"formula": "CsAgBrF", "space_group": "P6_3mc", "property": "relaxed structure and formation energy", "method": {"name": "r²SCAN+rVV10", "program": "dft"}, "notes": ["A learned potential took the relaxation's first steps, and DFT finished it. No distortion of lower symmetry was looked for, except any that an order of spins or orbitals brings, so the crystal may be unstable against one.", "The hull is built from a list of measured and predicted phases of these elements, in the same method. Most of those were relaxed by a learned potential and then loosely by DFT, which in a few left the potential's cell as it was.", "In our tests the cohesive energies of 22 transition metals missed by 0.4 eV per atom on average, and a compound carries its elements' errors in proportion.", "The formation energy is relative to bcc Cs, fcc Ag, solid Br₂ and F₂ molecules.", "Our list of phases has no other structure of this formula, so none was compared.", "r²SCAN+rVV10 puts Cu's and Ag's filled d levels too high, so such a compound's gap is typically 1 to 2 eV too narrow, and can close."], "values": {"formation_energy_eV_per_atom": -1.633, "energy_above_hull_meV_per_atom": 44, "cohesive_energy_eV_per_atom": 3.21, "band_gap_eV": 2.37, "gap_is_direct": true, "least_direct_gap_eV": 2.37, "density_g_per_cm3": 4.8, "volume_Å3_per_atom": 29.39, "magnetic_order": "none", "dimensions_of_bonding": 3, "is_polar": true, "nearest_neighbours_Å": {"Ag–F": 2.25, "Ag–Br": 2.72, "Cs–F": 2.78}, "neighbours": {"Cs": "3 F at 2.78 Å and 4 Br (3 at 3.76 and 1 at 3.87 Å)", "Ag": "1 F at 2.25 Å and 3 Br at 2.72 Å [AgFBr₃ tetrahedron, angles 105 to 114°]", "Br": "3 Ag at 2.72 Å and 4 Cs (3 at 3.76 and 1 at 3.87 Å)", "F": "1 Ag at 2.25 Å and 3 Cs at 2.78 Å"}, "lowest_mixture_of_other_formulas": [{"formula": "AgBr", "space_group": "Fm-3m", "share_of_atoms": 0.5, "formation_energy_eV_per_atom": -0.436, "structure_is_from": "the Materials Project"}, {"formula": "CsF", "space_group": "Fm-3m", "share_of_atoms": 0.5, "formation_energy_eV_per_atom": -2.919, "structure_is_from": "the Materials Project"}], "energy_above_that_mixture_meV_per_atom": 44}, "structure": {"cell": {"a": 4.55, "c": 13.113}, "sites": [["Cs", "2b", "1/3", "2/3", 0], ["Ag", "2a", 0, 0, 0.2416], ["Br", "2b", "1/3", "2/3", 0.2952], ["F", "2a", 0, 0, 0.0704]], "relaxed_in": "r²SCAN+rVV10", "before_relaxation": {"source": "a calculated one from the Alexandria database", "space_group": "P6_3mc", "cell": {"a": 4.614, "c": 13.894}, "sites": [["Cs", "2b", "1/3", "2/3", 0], ["Ag", "2a", 0, 0, 0.2367], ["Br", "2b", "1/3", "2/3", 0.2915], ["F", "2a", 0, 0, 0.0703]]}}, "notes_on_the_results": {"notes": ["Through its 3 Br and 1 F, Ag shares corners with 6 Ag (Ag–Br–Ag 114°). That count leaves out Cs.", "No moments survive from a start with parallel spins.", "The band gap is direct, at Γ."], "on_the_method": {"known_error": "On compounds with a large volume per atom in our tests, it missed measured formation enthalpies by 0.06 eV per atom and volumes by 1.7% on average. Its competing phases and elements may have used any of our builds. Put on one zero, their energies agreed within 0.13 meV per atom in nine of ten, but about one magnetic run in fifty ended in another state."}}, "run_times": {"relaxation_and_ground_state": ["The learned potential PET-MAD, first guess at the structure, which DFT may not use (8 atoms): 18 s on 4 vCPUs (AMD EPYC).", "r²SCAN+rVV10 single point, 2 runs (8 atoms): 9 s (192 k-points) and 16 s (50 k-points, spin-polarised) on 4 vCPUs.", "r²SCAN+rVV10 relaxation (8 atoms, 50 k-points, 6 steps): 20 s on 4 vCPUs (Intel Xeon).", "r²SCAN+rVV10 single point with band energies, 2 runs (8 atoms, 50 k-points): 9 s (bands at 3 k-points) and 11 s (bands at 45 k-points) on 4 vCPUs.", "Together these used 5.5 vCPU-minutes."]}}